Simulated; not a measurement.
{"formula": "Pt2NbGe", "space_group": "Pmma", "property": "relaxed structure and formation energy", "method": {"name": "r²SCAN", "program": "our DFT code", "known_error": "On alloys and other crystals with few anions or none in our tests, it missed measured formation enthalpies by 0.05 eV per atom and volumes by 1.5% on average. Its competing phases and elements may have used any of our builds. Put on one zero, their energies agreed within 0.13 meV per atom in nine of ten, but about one magnetic run in fifty ended in another state."}, "notes": ["A learned potential took the relaxation's first steps, and DFT finished it. No distortion of lower symmetry was looked for, except any that an order of spins or orbitals brings, so the crystal may be unstable against one.", "The values with spin–orbit coupling rest on a further run, with no atom moved. All the others leave it out. In our tests on six compounds, our DFT code and VASP differed by 0.01 eV per atom on average in the coupling's effect on the formation energy.", "The hull is built from a list of measured and predicted phases of these elements, in the same method. Most of those were relaxed by a learned potential and then loosely by DFT, which in a few left the potential's cell as it was.", "In our tests the cohesive energies of 22 transition metals missed by 0.4 eV per atom on average, and a compound carries its elements' errors in proportion.", "The states at the Fermi level are averaged over about 0.1 eV.", "The formation energy is relative to fcc Pt, bcc Nb and diamond Ge.", "Our list of phases has no other structure of this formula, so none was compared."], "structure": {"cell": {"a": 7.299, "b": 2.882, "c": 6.31}, "sites": [["Pt", "4i", 0.0587, 0, 0.2227], ["Nb", "2f", 0.25, 0.5, 0.9202], ["Ge", "2e", 0.25, 0, 0.553]], "relaxed_in": "r²SCAN", "before_relaxation": {"source": "a calculated one from the Alexandria database", "space_group": "Pmma", "cell": {"a": 7.3, "b": 2.925, "c": 6.379}, "sites": [["Pt", "4i", 0.058, 0, 0.2225], ["Nb", "2f", 0.25, 0.5, 0.921], ["Ge", "2e", 0.25, 0, 0.5537]]}}, "values": {"formation_energy_eV_per_atom": -0.567, "energy_above_hull_meV_per_atom": 58, "cohesive_energy_eV_per_atom": 5.99, "band_gap_eV": 0.0, "states_at_fermi_level_per_eV_per_atom": 0.56, "unenhanced_sommerfeld_coefficient_mJ_per_K2_per_mol_of_atoms": 1.32, "density_g_per_cm3": 13.9, "volume_Å3_per_atom": 16.59, "magnetic_order": "none", "formation_energy_with_spin_orbit_eV_per_atom": -0.546, "band_gap_with_spin_orbit_eV": 0.0, "states_at_fermi_level_with_spin_orbit_per_eV_per_atom": 0.57, "dimensions_of_bonding": 3, "is_polar": false, "nearest_neighbours_Å": {"Pt–Ge": 2.51, "Nb–Ge": 2.73}, "neighbours": {"Pt": "2 Ge at 2.51 and 2.66 Å, 4 Nb (2 at 2.77 and 2 at 2.82 Å) and 4 Pt (1 at 2.79, 2 at 2.88 and 1 at 2.94 Å)", "Nb": "2 Ge at 2.73 Å, 8 Pt (4 at 2.77 and 4 at 2.82 Å) and 2 Nb at 2.88 Å", "Ge": "4 Pt (2 at 2.51 and 2 at 2.66 Å), 2 Nb at 2.73 Å and 2 Ge at 2.88 Å"}, "lowest_mixture_of_other_formulas": [{"formula": "NbPt2", "space_group": "Immm", "share_of_atoms": 0.375, "formation_energy_eV_per_atom": -0.77, "structure_is_from": "the Materials Project"}, {"formula": "NbPtGe", "space_group": "Pnma", "share_of_atoms": 0.375, "formation_energy_eV_per_atom": -0.583, "structure_is_from": "the Materials Project"}, {"formula": "PtGe", "space_group": "Pnma", "share_of_atoms": 0.25, "formation_energy_eV_per_atom": -0.471, "structure_is_from": "the Materials Project"}], "energy_above_that_mixture_meV_per_atom": 58}, "notes_on_the_results": {"notes": ["No lower state came from starting with parallel or opposed spins."]}, "run_times": {"relaxation_and_ground_state": ["The learned potential PET-MAD, first guess at the structure, which DFT may not use (8 atoms): 15 s on 4 vCPUs (AMD EPYC).", "Our DFT code, r²SCAN single point, 9 runs (8 atoms): from 10 s (72 k-points, spin-polarised) to 27 s (240 k-points, spin-polarised, light settings) on 4 vCPUs (AMD EPYC), summing to 2.2 min.", "Our DFT code, r²SCAN single point, 4 runs (16 atoms, spin-polarised, light settings): from 12 s (120 k-points) to 19 s (128 k-points) on 16 vCPUs (AMD EPYC), summing to 56 s.", "Our DFT code, r²SCAN relaxation (8 atoms, 288 k-points, 5 steps): 10 s on 16 vCPUs (AMD EPYC).", "Our DFT code, r²SCAN single point with band energies (8 atoms, 330 k-points, bands at 292 k-points): 9 s on 16 vCPUs (AMD EPYC).", "Our DFT code, r²SCAN single point with density of states (8 atoms, 162 k-points, 1,296-point k-mesh for the density of states): 8 s on 16 vCPUs (AMD EPYC).", "Our DFT code, r²SCAN+SOC single point with density of states (8 atoms, 162 k-points, 1,296-point k-mesh for the density of states): 31 s on 16 vCPUs (AMD EPYC).", "Together these used 40 vCPU-minutes."]}}